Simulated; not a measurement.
{"formula": "Ca2Ga2O5", "space_group": "Ima2", "property": "electric field gradients and quadrupole couplings", "method": {"name": "r²SCAN", "program": "dft", "known_error": "In our tests on 74 crystals, 83 quadrupole couplings of various elements lay typically 10% from the measured ones, and within 25% four times in five, though small ones can be far off."}, "notes": ["The gradients are for atoms at rest. Vzz is the tensor's principal value of largest size. A coupling is the size of eQVzz/h, for the isotope's tabulated quadrupole moment Q (Stone, IAEA, INDC(NDS)-0833, 2021). A site's number counts its element's sites in the structure's order.", "The remaining notes are on the crystal's structure and ground state.", "The gap in r²SCAN is typically 20 to 30% too narrow, by our tests."], "caution": "Some of these results are doubtful; see the notes after them.", "structure": {"cell": {"a": 14.581, "b": 5.57, "c": 5.351}, "sites": [["Ca", "8c", 0.1071, 0.0276, 0], ["Ga", "4a", 0, 0, 0.4884], ["Ga", "4b", 0.25, 0.5706, 0.0354], ["O", "4b", 0.25, 0.6238, 0.3855], ["O", "8c", 0.0142, 0.7458, 0.2401], ["O", "8c", 0.1411, 0.0702, 0.4581]], "relaxed_in": "r²SCAN", "starting_structure": "a calculated one from the Materials Project"}, "values": {"sites": {"Ca": {"Vzz_1e21_V_per_m2": 2.14, "asymmetry": 0.82, "isotope": "43Ca", "quadrupole_coupling_size_MHz": 2.11, "highest_NQR_line_MHz": 0.42}, "Ga1": {"Vzz_1e21_V_per_m2": 7.47, "asymmetry": 0.21, "Vzz_axis": "towards a neighbouring O", "isotope": "69Ga", "quadrupole_coupling_size_MHz": 30.9, "highest_NQR_line_MHz": 15.5}, "Ga2": {"Vzz_1e21_V_per_m2": -7.65, "asymmetry": 0.17, "Vzz_axis": "along a", "isotope": "69Ga", "quadrupole_coupling_size_MHz": 31.6, "highest_NQR_line_MHz": 15.9}, "O1": {"Vzz_1e21_V_per_m2": 7.04, "asymmetry": 0.68, "isotope": "17O", "quadrupole_coupling_size_MHz": 4.36, "highest_NQR_line_MHz": 1.21}, "O2": {"Vzz_1e21_V_per_m2": 7.58, "asymmetry": 0.08, "isotope": "17O", "quadrupole_coupling_size_MHz": 4.69, "highest_NQR_line_MHz": 1.41}, "O3": {"Vzz_1e21_V_per_m2": 7.75, "asymmetry": 0.25, "isotope": "17O", "quadrupole_coupling_size_MHz": 4.8, "highest_NQR_line_MHz": 1.42}}}, "ground_state": {"method": "r²SCAN", "program": "dft", "energy_above_hull_meV_per_atom": 9, "magnetic_order": "none"}, "notes_on_the_results": {"notes": ["By Löwdin's projections, Ga1's p orbital along the axis of Vzz holds 0.45 electrons, and the two across it 0.47 each on average; Ga2's p orbital along the axis of Vzz holds 0.47 electrons, and the two across it 0.43 each on average. These counts move charge from anions to cations, so they compare only between sites with like neighbours, and to about 0.03 electron. So small an imbalance says little about the gradient.", "Where the asymmetry is near 1, Vzz's sign and axis say little."]}, "run_times": {"this_property": ["r²SCAN single point with electric field gradients (18 atoms, 200 k-points): 16 s on 4 vCPUs (AMD EPYC).", "r²SCAN single point (18 atoms, 200 k-points): 19 s on 4 vCPUs (AMD EPYC).", "Together these used 2.3 vCPU-minutes."]}}